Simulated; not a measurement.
{"formula": "CsAg3Cd4F12", "space_group": "Im-3", "property": "spin–orbit splittings at the band edges", "method": {"name": "r²SCAN with spin–orbit coupling", "program": "dft", "known_error": "In our tests on 11 semiconductors with no atom heavier than tellurium, r²SCAN's split-off energies were typically 5% under the measured ones (in Carrier and Wei, arXiv:cond-mat/0403409), while its gaps are usually too narrow, and its spin splittings have had only one test against measurement (Sakano et al., arXiv:1205.3005)."}, "notes": ["The bands, and so the gap, were made self-consistent with spin–orbit coupling, with no atom moved.", "The crystal has an inversion, which with time reversal keeps every level twofold, so no band's spins are split.", "The remaining notes are on the crystal's structure and ground state.", "r²SCAN puts Cu's and Ag's filled d levels too high, so such a compound's gap is typically 1 to 2 eV too narrow, and can close."], "values": {"r²SCAN_gap_without_the_coupling_eV": 1.61, "r²SCAN_gap_with_the_coupling_eV": 1.56, "valence_top_at": "Γ", "conduction_bottom_at": "Γ", "valence_split_off_energy_eV": 0.001, "valence_spin_splitting_meV": 0, "valence_spin_splitting_coefficient_α_eV_Å": 0, "conduction_spin_splitting_meV": 0, "conduction_spin_splitting_coefficient_α_eV_Å": 0}, "structure": {"cell": {"a": 8.554}, "sites": [["Cs", "2a", 0, 0, 0], ["Ag", "6b", 0, 0.5, 0.5], ["Cd", "8c", 0.25, 0.25, 0.25], ["F", "24g", 0, 0.196, 0.3008]], "relaxed_in": "r²SCAN", "starting_structure": "a calculated one from the Alexandria database"}, "ground_state": {"method": "r²SCAN", "program": "dft", "energy_above_hull_meV_per_atom": 39, "magnetic_order": "none"}, "notes_on_the_results": {"notes": ["Without the coupling, the valence edge at Γ is a threefold level. The coupling splits it by under 3.0 meV.", "Without the coupling, the conduction edge isn't a threefold level that lies clear of the other bands, so it gets no split-off energy."]}, "run_times": {"this_property": ["r²SCAN+SOC single point with band energies (20 atoms, 3×3×3 k-mesh, with a search for the band edges over many further k-points): 16 s on 16 vCPUs (Intel Xeon)."]}}